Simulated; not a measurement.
{"formula": "Ag2HgSnSe4", "space_group": "Pmn2_1", "property": "Seebeck coefficient against doping and temperature", "of": {"carriers": "electrons"}, "method": {"name": "Boltzmann equation at a constant relaxation time, on r²SCAN's bands with spin–orbit coupling and without rVV10", "program": "The DFT code and BoltzTraP2 26.3.1", "known_error": "In our tests on six undoped semimetals at 300 K, it had the wrong sign in four, and missed the measured coefficients by 9 to 177 μV/K. In later tests with the DFT code on ScAs and WSi₂, whose bands overlap by over 1 eV, it had the right signs, and missed their small coefficients by up to 7 μV/K. In our tests on 18 doped crystals with gaps under 1 eV in r²SCAN, it missed 76 measured coefficients by 24 μV/K in the median, and nine in ten by under 100."}, "notes": ["BoltzTraP2 interpolated the bands from 133 k-points that symmetry leaves distinct, and misses further points near the edges by about 5 meV.", "The undoped values hang on the gap, and the coefficient above all on the assumption that electrons and holes have the same relaxation time.", "Each mass is that of one parabolic band with as many electrons and the same conductivity or Seebeck coefficient. Those are of the electrons alone, and count the undoped crystal's own among them.", "The values without an axis are for grains of all orientations side by side.", "While one sign of carrier conducts, the coefficient depends on how the relaxation time changes with energy, and not on its length. The second set of values has scattering in proportion to the density of states, which in doped crystals missed measurements by more, nearly always falling short, and sometimes had the wrong sign.", "Doping only moves the Fermi level in the static crystal's bands, which is crude at 10²¹ per cm³. Phonon drag and polarons are left out, and whether the crystal can be so doped or so heated isn't calculated.", "The remaining notes are on the crystal's structure and ground state.", "r²SCAN+rVV10 puts Cu's and Ag's filled d levels too high, so such a compound's gap is typically 0.6 to 1.1 eV too narrow, and can close."], "caution": "Some of these results are doubtful; see the notes after them.", "values": {"net_doping_per_cm3": [1e+18, 1e+19, 1e+20, 1e+21], "seebeck_coefficient_microvolt_per_K": {"300 K": [-67, -49, null, null], "600 K": [-61, -82, null, null], "900 K": [-61, -79, null, null]}, "seebeck_coefficient_with_scattering_by_density_of_states_microvolt_per_K": {"300 K": [-61, -6, null, null], "600 K": [-51, -24, null, null], "900 K": [-43, -32, null, null]}, "seebeck_coefficient_by_axis_microvolt_per_K": {"a": {"300 K": [-38, -42, null, null], "600 K": [-21, -63, null, null], "900 K": [-19, -49, null, null]}, "b": {"300 K": [-99, -56, null, null], "600 K": [-100, -98, null, null], "900 K": [-103, -107, null, null]}, "c": {"300 K": [-96, -53, null, null], "600 K": [-89, -91, null, null], "900 K": [-83, -92, null, null]}}, "conductivity_over_relaxation_time_1e18_per_ohm_m_s": {"300 K": [0.76, 2.6, null, null], "600 K": [1.7, 2.6, null, null], "900 K": [3.1, 3.6, null, null]}, "conductivity_over_relaxation_time_by_axis_1e18_per_ohm_m_s": {"a": {"300 K": [1.2, 3.1, null, null], "600 K": [2.4, 3.2, null, null], "900 K": [3.9, 4.3, null, null]}, "b": {"300 K": [0.5, 2.1, null, null], "600 K": [1.3, 2.2, null, null], "900 K": [2.5, 3.1, null, null]}, "c": {"300 K": [0.61, 2.4, null, null], "600 K": [1.5, 2.5, null, null], "900 K": [2.8, 3.3, null, null]}}, "undoped_seebeck_coefficient_microvolt_per_K": {"300 K": -47, "600 K": -55, "900 K": -58}, "undoped_seebeck_coefficient_with_scattering_by_density_of_states_microvolt_per_K": {"300 K": -77, "600 K": -54, "900 K": -45}, "undoped_seebeck_coefficient_by_axis_microvolt_per_K": {"a": {"300 K": -11, "600 K": -13, "900 K": -15}, "b": {"300 K": -90, "600 K": -97, "900 K": -102}, "c": {"300 K": -89, "600 K": -86, "900 K": -81}}, "undoped_conductivity_over_relaxation_time_1e18_per_ohm_m_s": {"300 K": 0.66, "600 K": 1.7, "900 K": 3.0}, "undoped_conductivity_over_relaxation_time_by_axis_1e18_per_ohm_m_s": {"a": {"300 K": 1.1, "600 K": 2.3, "900 K": 3.9}, "b": {"300 K": 0.41, "600 K": 1.3, "900 K": 2.5}, "c": {"300 K": 0.5, "600 K": 1.5, "900 K": 2.7}}, "undoped_carriers_of_each_sign_per_cm3": {"300 K": 1.4e+18, "600 K": 5.3e+18, "900 K": 1.3e+19}, "fermi_level_above_the_conduction_band_bottom_eV": {"300 K": [0.06, 0.19, null, null], "600 K": [0.12, 0.19, null, null], "900 K": [0.18, 0.21, null, null]}, "conductivity_mass_in_electron_masses": {"300 K": [0.073, 0.11, null, null], "600 K": [0.1, 0.12, null, null], "900 K": [0.14, 0.15, null, null]}, "seebeck_mass_in_electron_masses": {"300 K": [0.061, 0.077, null, null], "600 K": [0.075, 0.084, null, null], "900 K": [0.094, 0.099, null, null]}, "highest_power_factor_over_relaxation_time_1e10_W_per_m_K2_s": {"300 K": 0.65, "600 K": 2.1, "900 K": 4.5}, "doping_at_that_power_factor_per_cm3": {"300 K": 5e+18, "600 K": 3e+19, "900 K": 9e+19}, "seebeck_coefficient_at_that_power_factor_microvolt_per_K": {"300 K": -64, "600 K": -64, "900 K": -66}, "gap_of_these_bands_eV": 0.01}, "structure": {"cell": {"a": 8.386, "b": 7.45, "c": 7.073}, "sites": [["Ag", "4b", 0.2438, 0.1794, 0], ["Hg", "2a", 0, 0.3518, 0.4695], ["Sn", "2a", 0, 0.6678, 0.9791], ["Se", "2a", 0, 0.3489, 0.8529], ["Se", "2a", 0, 0.6828, 0.3408], ["Se", "4b", 0.2554, 0.1562, 0.3665]], "relaxed_in": "r²SCAN+rVV10", "starting_structure": "a measured one from the Crystallography Open Database"}, "ground_state": {"method": "r²SCAN+rVV10", "program": "dft", "energy_above_hull_meV_per_atom": 14, "magnetic_order": "none"}, "notes_on_the_results": {"notes": ["The undoped crystal's own electrons and holes change the coefficient by 10 μV/K or more up to 10¹⁸ per cm³ at 300 K, up to 10¹⁹ at 600 K and up to 10¹⁹ at 900 K, and the second set's often at heavier doping and lower temperature too. Those values hang on the gap, and on giving electrons and holes the same relaxation time. r²SCAN usually makes a gap too narrow. HSE06 gives these bands a gap of 0.41 eV.", "The bands have a gap of 0.01 eV, against a gap or overlap of under 0.05 eV without spin–orbit coupling. A narrow gap or an overlap can change much with the method, and these results with it.", "Within 0.3 eV of their bottom, the conduction bands have minima at Γ (one valley).", "If the real crystal has a gap, even HSE06 may leave it too narrow or closed, since the structure was relaxed without one, which can move the bonds that set it.", "A null Seebeck coefficient at one doping is where the Fermi level would lie over 0.5 eV beyond the gap, which wasn't calculated.", "The highest power factor is sought among the dopings of 10¹⁷ to 10²¹ per cm³ that give the coefficient the carriers' own sign, and leave the Fermi level within 0.5 eV of the gap. At 900 K it is still rising at one of those limits. At 300, 600 and 900 K its coefficient is under 100 μV/K in size, so the carriers' own conduction of heat would leave a poor thermoelectric."]}, "run_times": {"this_property": ["r²SCAN single point, 2 runs (16 atoms): 23 s (24 k-points) and 72 s (200 k-points) on 4 vCPUs (Intel Xeon).", "r²SCAN single point with band energies (16 atoms, 120 k-points, bands at 127 k-points): 4 s on one H100 GPU.", "r²SCAN single point with band energies, 2 runs (16 atoms, 120 k-points): 14 s (bands at 20 k-points) and 31 s (bands at 18 k-points) on 16 vCPUs.", "r²SCAN+SOC single point with band energies, 4 runs (16 atoms, 120 k-points): from 80 s (bands at 14 k-points) to 3.0 min (bands at 79 k-points) on 16 vCPUs (AMD EPYC), summing to 8.3 min.", "BoltzTraP2, band interpolation and Boltzmann transport (16 atoms, 18 bands, 133 irreducible k-points): 7 s on 4 vCPUs (Intel Xeon).", "BoltzTraP2, band interpolation and search for valleys (16 atoms, 18 bands, 133 irreducible k-points): 8 s on 4 vCPUs (AMD EPYC).", "Together these used 2.5 vCPU-hours and 4 s of an H100."]}}